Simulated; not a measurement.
{"formula": "Sr2Co(SeO3)3", "space_group": "P-1", "property": "band gap", "method": {"name": "HSE06, without phonons or spin–orbit coupling", "program": "dft", "known_error": "In our tests on 44 magnetic insulators of 3d metals, HSE06 missed the measured gap, mostly an edge of absorption, by 0.7 eV on average, and was usually too wide."}, "notes": ["Whether the gap is direct is judged in the zone of the magnetic cell, which is twice as large as the crystal's primitive cell and folds its bands.", "Excitations within a partly filled d shell can absorb light far below this gap.", "The remaining notes are on the crystal's structure and ground state.", "r²SCAN+U can choose the wrong magnetic order, or give one to a crystal that really has none."], "values": {"band_gap_eV": 4.58, "gap_type": "indirect", "least_direct_gap_eV": 4.63, "sizes_of_the_largest_moments_within_atomic_spheres_μB": {"Co": 2.62}}, "structure": {"cell": {"a": 7.343, "b": 7.659, "c": 8.749, "alpha": 103.37, "beta": 105.59, "gamma": 95.42}, "sites": [["Sr", "2i", 0.1262, 0.4845, 0.3053], ["Sr", "2i", 0.2539, 0.9106, 0.1102], ["Co", "2i", 0.4037, 0.6637, 0.745], ["Se", "2i", 0.134, 0.9162, 0.7048], ["Se", "2i", 0.2652, 0.3642, 0.9135], ["Se", "2i", 0.4027, 0.2102, 0.5427], ["O", "2i", 0.013, 0.1258, 0.1825], ["O", "2i", 0.0254, 0.2965, 0.8551], ["O", "2i", 0.1318, 0.6989, 0.5954], ["O", "2i", 0.2693, 0.5896, 0.9106], ["O", "2i", 0.3272, 0.3676, 0.116], ["O", "2i", 0.3356, 0.4204, 0.568], ["O", "2i", 0.3517, 0.9456, 0.8504], ["O", "2i", 0.3736, 0.7506, 0.3279], ["O", "2i", 0.4393, 0.1799, 0.3556]], "relaxed_in": "r²SCAN+U (U = 2.3 eV on Co)", "starting_structure": "a calculated one from the Materials Project"}, "ground_state": {"method": "r²SCAN+U", "program": "dft", "energy_above_hull_meV_per_atom": 0, "band_gap_eV": 3.5, "magnetic_order": "antiferromagnetic"}, "run_times": {"this_property": ["HSE06 single point with band energies (60 atoms, 6 k-points, bands at 2 k-points, spin-polarised): 2.2 min on 32 vCPUs (AMD EPYC)."]}}